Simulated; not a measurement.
{"formula": "SrF2", "space_group": "Fm-3m", "property": "the optical frequencies, with the atoms that move in each", "method": {"name": "lattice dynamics at Γ, starting from the crystal as relaxed in PBE+D3", "program": "our DFT code", "run_in": "PBE+D3", "as_run": ["Our DFT code calculated the vibrations at Γ by perturbation theory in PBE+D3, for the relaxed crystal."], "in_general": "The harmonic frequencies at the zone centre of the primitive cell are calculated in the ground state's own method and magnetic order, for a metal or an insulator. They leave out the longitudinal shift, anharmonicity and the rest of the zone, so they can't show that a crystal is stable. Against 15 or more crystals' measurements, r²SCAN's and HSE06's highest frequency was typically 2 or 3% off, more if soft. Our DFT code gives the force constants, or VASP the forces on displaced atoms, from which our own scripts take them. The scripts impose the crystal's symmetry and the acoustic sum rule, and find the modes."}, "notes": ["Our DFT code calculated the vibrations at Γ by perturbation theory in PBE+D3, for the relaxed crystal."], "values": {"lowest_optical_vibration_at_Γ_in_cm⁻¹": 206, "highest_vibration_at_Γ_without_the_longitudinal_shift_in_cm⁻¹": 280}, "structure": {"cell": {"a": 5.817}, "sites": [["Sr", "4a", 0, 0, 0], ["F", "8c", 0.25, 0.25, 0.25]], "relaxed_in": "PBE+D3", "starting_structure": "a measured one from the Crystallography Open Database"}, "notes_on_the_results": {"notes": ["Optical vibrations at Γ in cm⁻¹, each with the element that has the largest share of its kinetic energy: 206 (×3, 70% F), 280 (×3, 100% F). In a polar crystal these are the transverse frequencies.", "Each element's frequency in cm⁻¹, if one of its atoms moved in every primitive cell, all in step, with the other atoms held, as a root mean square over sites and directions: Sr 113 and F 232. The root mean square of all the frequencies at Γ, with the three acoustic ones as zero, is 201 cm⁻¹."]}, "run_times": {"this_calculation": ["Our DFT code, PBE+D3 DFPT Γ-point phonons with their ground state (3 atoms, 6×6×6 k-mesh): 5 s on 4 vCPUs (Intel Xeon)."]}}